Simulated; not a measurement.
{"formula": "Tl2PtS2", "space_group": "Pbam", "property": "Bader charges", "method": {"name": "r²SCAN, with Bader's analysis of the density", "program": "our DFT code", "known_error": "In our tests on over 100 crystals, our DFT code's and VASP's mean charges of an element differed by 0.01 e in the median, and by about 0.3 e at most, in perchlorates, where our DFT code's match a calculation with all the electrons."}, "notes": ["A Bader charge is not an oxidation state: in a salt it's usually smaller, and in an alloy it also counts how the atoms share the space.", "Our own script averages the atoms' charges, and gives any maximum of the density on a bond between two like atoms of a non-metal or metalloid to those atoms.", "The values leave out spin–orbit coupling.", "The remaining notes are on the crystal's structure and ground state.", "With spin–orbit coupling a gap in r²SCAN is usually too narrow, so it needn't be nearer the real one than the gap without."], "caution": "The crystal's structure or ground state is in some doubt; see the notes after the results.", "structure": {"cell": {"a": 6.107, "b": 11.181, "c": 3.562}, "sites": [["Tl", "4g", 0.0982, 0.344, 0], ["Pt", "2a", 0, 0, 0], ["S", "4h", 0.1652, 0.1062, 0.5]], "relaxed_in": "r²SCAN", "starting_structure": "a calculated one from the Alexandria database"}, "values": {"mean_charges_e": {"Tl": 0.58, "Pt": 0.15, "S": -0.66}, "mean_basin_volumes_Å3": {"Tl": 27.6, "Pt": 19.4, "S": 23.6}}, "ground_state": {"method": "r²SCAN", "program": "our DFT code", "energy_above_hull_meV_per_atom": 29, "magnetic_order": "none"}, "notes_on_the_results": {"notes": ["The remaining notes are on the crystal's structure and ground state.", "Without spin–orbit coupling, a narrow gap in r²SCAN of a compound of Sb, Te, Hg or Tl can be too wide as well as too narrow."]}, "run_times": {"this_property": ["Our DFT code, r²SCAN single point with Bader charges (10 atoms, 162 k-points): 32 s on 4 vCPUs (Intel Xeon)."]}}